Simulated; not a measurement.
{"series": "A molecule breaks one of a surface atom's bonds (the proton's relay: none; the surface: β-Si₃N₄(0001) with 6.0 NH₂ and 6.0 NH per nm²; the site: 1; the bond: to *NH (a back bond); the atom's end groups: F; the atom's bonds to the solid: 3; the reacting element: Ti)", "what_changes": "the etchant", "about": "These values are gathered from the members' own records, and the series may have further members that aren't given here. A pair of members is compared in the methods that have both. The methods disagree on it if two put it in opposite orders, each by more than any stated margin, and it's otherwise too close to tell if one is within that margin. Signs are counted likewise. A percentage is null where the mean size is within the margin. Agreement between methods doesn't show that they're right.", "quantities": [{"quantity": "the barrier from the lowest earlier minimum on the surface to the saddle, in eV", "methods_and_checks": [{"for": ["HCl"], "about": "Plane-wave PAW DFT on slabs in VASP 6.6.1, with no zero-point terms. A learned potential proposed the structures, r²SCAN+rVV10 converged them, and any other method is a single point on those. Where 17 saddles from the same search were set against experiments, mostly for small molecules on silicon and metals, r²SCAN+rVV10's energy from the gas was off by 0.38 eV on average (70% of their mean size), and too low in 16. Against seven measured activation energies of eliminations from silanes, halodisilanes and germanes in the gas, r²SCAN+rVV10 with zero-point terms was off by 0.18 eV on average (8%), and missed our mark on the changes between like reactions (0.28 eV off, or about 100% of their mean size). On those molecules ωB97M-V (7%) and CCSD(T) (5%) met our marks. The highest step of one atom's removal didn't predict the measured activation energies of eight whole etches of Si and SiO₂, and missed our mark. Three of those, all by halogens or their atoms, had a stage for which no path to a stable product was found, and the other five were off by 0.8 eV on average (about 80%). These checks, and any counts of repeated searches, are from calculations in our DFT code, another code. The quickest 26 of 28 steps that were searched afresh in both codes had the same sort of outcome, though in one a search found only a part of the path. Their r²SCAN+rVV10 barriers and other energies differed by a mean 0.018 eV (under 2%), and by at most 0.05 eV but for two reaction energies (0.13 and 0.28 eV), whose searches probably found different products. The other 2 weren't compared. RPBE has no dispersion term, so can put a state that dispersion binds, as it does a large adsorbed molecule, far too high. The methods' agreement is therefore also counted without it."}, {"for": ["HF", "H₂O"], "about": "Plane-wave PAW DFT on slabs in VASP 6.6.1, with no zero-point terms. A learned potential proposed the structures, r²SCAN+rVV10 converged them, and any other method is a single point on those. Where 17 saddles from the same search were set against experiments, mostly for small molecules on silicon and metals, r²SCAN+rVV10's energy from the gas was off by 0.38 eV on average (70% of their mean size), and too low in 16. Against seven measured activation energies of eliminations from silanes, halodisilanes and germanes in the gas, r²SCAN+rVV10 with zero-point terms was off by 0.18 eV on average (8%), and missed our mark on the changes between like reactions (0.28 eV off, or about 100% of their mean size). On those molecules ωB97M-V (7%) and CCSD(T) (5%) met our marks. The highest step of one atom's removal didn't predict the measured activation energies of eight whole etches of Si and SiO₂, and missed our mark. Three of those, all by halogens or their atoms, had a stage for which no path to a stable product was found, and the other five were off by 0.8 eV on average (about 80%). These checks, and any counts of repeated searches, are from calculations in our DFT code, another code. The quickest 26 of 28 steps that were searched afresh in both codes had the same sort of outcome, though in one a search found only a part of the path. Their r²SCAN+rVV10 barriers and other energies differed by a mean 0.018 eV (under 2%), and by at most 0.05 eV but for two reaction energies (0.13 and 0.28 eV), whose searches probably found different products. The other 2 weren't compared. RPBE has no dispersion term, so can put a state that dispersion binds, as it does a large adsorbed molecule, far too high. The methods' agreement is therefore also counted without it. A value “on a cluster” is a hybrid's on the slab, corrected to the named method on a cluster that is cut from it, and so isn't independent of that hybrid's."}], "members": [{"member": "HCl", "note": "No path was found. The bond may stay as a dative one, so this is an addition across it."}, {"member": "HF", "note": "Its own record lists a doubt. The bond may stay as a dative one, so this is an addition across it.", "r²SCAN+rVV10": 0.65, "CCSD(T) on a cluster": 0.74, "HSE06-D3(BJ)": 0.72, "rev-vdW-DF2": 0.69, "RPBE": 0.81, "ωB97M-V on a cluster": 0.74}, {"member": "H₂O", "note": "Its own record lists a doubt. The bond may stay as a dative one, so this is an addition across it.", "r²SCAN+rVV10": 0.63, "CCSD(T) on a cluster": 0.83, "HSE06-D3(BJ)": 0.76, "rev-vdW-DF2": 0.72, "RPBE": 1.17, "ωB97M-V on a cluster": 0.81}], "agreement": {"margin": 0.03, "all methods but CCSD(T) on a cluster and RPBE and ωB97M-V on a cluster": {"on_each_member's_sign": {"agree": 2, "disagree": 0}, "on_each_pair's_order": {"agree": 0, "disagree": 0, "too_close_to_tell": 1}}, "all methods": {"on_each_member's_sign": {"agree": 2, "disagree": 0}, "on_each_pair's_order": {"agree": 0, "disagree": 0, "too_close_to_tell": 1}}, "HSE06-D3(BJ) against r²SCAN+rVV10": {"on_each_member's_sign": {"agree": 2, "disagree": 0}, "on_each_pair's_order": {"agree": 0, "disagree": 0, "too_close_to_tell": 1}, "mean_difference": 0.1, "mean_absolute_difference_as_percent_of_the_mean_size": 15.6, "mean_absolute_difference_in_changes_between_members_as_percent_of_their_mean_size": null}, "rev-vdW-DF2 against r²SCAN+rVV10": {"on_each_member's_sign": {"agree": 2, "disagree": 0}, "on_each_pair's_order": {"agree": 0, "disagree": 0, "too_close_to_tell": 1}, "mean_difference": 0.065, "mean_absolute_difference_as_percent_of_the_mean_size": 10.2, "mean_absolute_difference_in_changes_between_members_as_percent_of_their_mean_size": null}, "CCSD(T) on a cluster against r²SCAN+rVV10": {"on_each_member's_sign": {"agree": 2, "disagree": 0}, "on_each_pair's_order": {"agree": 0, "disagree": 0, "too_close_to_tell": 1}, "mean_difference": 0.145, "mean_absolute_difference_as_percent_of_the_mean_size": 22.7, "mean_absolute_difference_in_changes_between_members_as_percent_of_their_mean_size": null}, "RPBE against r²SCAN+rVV10": {"on_each_member's_sign": {"agree": 2, "disagree": 0}, "on_each_pair's_order": {"agree": 0, "disagree": 0, "too_close_to_tell": 1}, "mean_difference": 0.35, "mean_absolute_difference_as_percent_of_the_mean_size": 54.7, "mean_absolute_difference_in_changes_between_members_as_percent_of_their_mean_size": null}, "ωB97M-V on a cluster against r²SCAN+rVV10": {"on_each_member's_sign": {"agree": 2, "disagree": 0}, "on_each_pair's_order": {"agree": 0, "disagree": 0, "too_close_to_tell": 1}, "mean_difference": 0.135, "mean_absolute_difference_as_percent_of_the_mean_size": 21.1, "mean_absolute_difference_in_changes_between_members_as_percent_of_their_mean_size": null}}}, {"quantity": "the largest rise on the whole way from the reactants to the products, any desorption included, in eV", "methods_and_checks": [{"for": ["HCl"], "about": "Plane-wave PAW DFT on slabs in VASP 6.6.1, with no zero-point terms. A learned potential proposed the structures, r²SCAN+rVV10 converged them, and any other method is a single point on those. Where 17 saddles from the same search were set against experiments, mostly for small molecules on silicon and metals, r²SCAN+rVV10's energy from the gas was off by 0.38 eV on average (70% of their mean size), and too low in 16. Against seven measured activation energies of eliminations from silanes, halodisilanes and germanes in the gas, r²SCAN+rVV10 with zero-point terms was off by 0.18 eV on average (8%), and missed our mark on the changes between like reactions (0.28 eV off, or about 100% of their mean size). On those molecules ωB97M-V (7%) and CCSD(T) (5%) met our marks. The highest step of one atom's removal didn't predict the measured activation energies of eight whole etches of Si and SiO₂, and missed our mark. Three of those, all by halogens or their atoms, had a stage for which no path to a stable product was found, and the other five were off by 0.8 eV on average (about 80%). These checks, and any counts of repeated searches, are from calculations in our DFT code, another code. The quickest 26 of 28 steps that were searched afresh in both codes had the same sort of outcome, though in one a search found only a part of the path. Their r²SCAN+rVV10 barriers and other energies differed by a mean 0.018 eV (under 2%), and by at most 0.05 eV but for two reaction energies (0.13 and 0.28 eV), whose searches probably found different products. The other 2 weren't compared. RPBE has no dispersion term, so can put a state that dispersion binds, as it does a large adsorbed molecule, far too high. The methods' agreement is therefore also counted without it."}, {"for": ["HF", "H₂O"], "about": "Plane-wave PAW DFT on slabs in VASP 6.6.1, with no zero-point terms. A learned potential proposed the structures, r²SCAN+rVV10 converged them, and any other method is a single point on those. Where 17 saddles from the same search were set against experiments, mostly for small molecules on silicon and metals, r²SCAN+rVV10's energy from the gas was off by 0.38 eV on average (70% of their mean size), and too low in 16. Against seven measured activation energies of eliminations from silanes, halodisilanes and germanes in the gas, r²SCAN+rVV10 with zero-point terms was off by 0.18 eV on average (8%), and missed our mark on the changes between like reactions (0.28 eV off, or about 100% of their mean size). On those molecules ωB97M-V (7%) and CCSD(T) (5%) met our marks. The highest step of one atom's removal didn't predict the measured activation energies of eight whole etches of Si and SiO₂, and missed our mark. Three of those, all by halogens or their atoms, had a stage for which no path to a stable product was found, and the other five were off by 0.8 eV on average (about 80%). These checks, and any counts of repeated searches, are from calculations in our DFT code, another code. The quickest 26 of 28 steps that were searched afresh in both codes had the same sort of outcome, though in one a search found only a part of the path. Their r²SCAN+rVV10 barriers and other energies differed by a mean 0.018 eV (under 2%), and by at most 0.05 eV but for two reaction energies (0.13 and 0.28 eV), whose searches probably found different products. The other 2 weren't compared. RPBE has no dispersion term, so can put a state that dispersion binds, as it does a large adsorbed molecule, far too high. The methods' agreement is therefore also counted without it. A value “on a cluster” is a hybrid's on the slab, corrected to the named method on a cluster that is cut from it, and so isn't independent of that hybrid's."}], "members": [{"member": "HCl", "note": "No path was found. The bond may stay as a dative one, so this is an addition across it."}, {"member": "HF", "note": "Its own record lists a doubt. The bond may stay as a dative one, so this is an addition across it.", "r²SCAN+rVV10": 0.65, "CCSD(T) on a cluster": 0.74, "HSE06-D3(BJ)": 0.72, "rev-vdW-DF2": 0.69, "RPBE": 0.81, "ωB97M-V on a cluster": 0.74}, {"member": "H₂O", "note": "Its own record lists a doubt. The bond may stay as a dative one, so this is an addition across it.", "r²SCAN+rVV10": 0.63, "CCSD(T) on a cluster": 0.83, "HSE06-D3(BJ)": 0.76, "rev-vdW-DF2": 0.72, "RPBE": 1.17, "ωB97M-V on a cluster": 0.81}], "agreement": {"margin": 0.03, "all methods but CCSD(T) on a cluster and RPBE and ωB97M-V on a cluster": {"on_each_member's_sign": {"agree": 2, "disagree": 0}, "on_each_pair's_order": {"agree": 0, "disagree": 0, "too_close_to_tell": 1}}, "all methods": {"on_each_member's_sign": {"agree": 2, "disagree": 0}, "on_each_pair's_order": {"agree": 0, "disagree": 0, "too_close_to_tell": 1}}, "HSE06-D3(BJ) against r²SCAN+rVV10": {"on_each_member's_sign": {"agree": 2, "disagree": 0}, "on_each_pair's_order": {"agree": 0, "disagree": 0, "too_close_to_tell": 1}, "mean_difference": 0.1, "mean_absolute_difference_as_percent_of_the_mean_size": 15.6, "mean_absolute_difference_in_changes_between_members_as_percent_of_their_mean_size": null}, "rev-vdW-DF2 against r²SCAN+rVV10": {"on_each_member's_sign": {"agree": 2, "disagree": 0}, "on_each_pair's_order": {"agree": 0, "disagree": 0, "too_close_to_tell": 1}, "mean_difference": 0.065, "mean_absolute_difference_as_percent_of_the_mean_size": 10.2, "mean_absolute_difference_in_changes_between_members_as_percent_of_their_mean_size": null}, "CCSD(T) on a cluster against r²SCAN+rVV10": {"on_each_member's_sign": {"agree": 2, "disagree": 0}, "on_each_pair's_order": {"agree": 0, "disagree": 0, "too_close_to_tell": 1}, "mean_difference": 0.145, "mean_absolute_difference_as_percent_of_the_mean_size": 22.7, "mean_absolute_difference_in_changes_between_members_as_percent_of_their_mean_size": null}, "RPBE against r²SCAN+rVV10": {"on_each_member's_sign": {"agree": 2, "disagree": 0}, "on_each_pair's_order": {"agree": 0, "disagree": 0, "too_close_to_tell": 1}, "mean_difference": 0.35, "mean_absolute_difference_as_percent_of_the_mean_size": 54.7, "mean_absolute_difference_in_changes_between_members_as_percent_of_their_mean_size": null}, "ωB97M-V on a cluster against r²SCAN+rVV10": {"on_each_member's_sign": {"agree": 2, "disagree": 0}, "on_each_pair's_order": {"agree": 0, "disagree": 0, "too_close_to_tell": 1}, "mean_difference": 0.135, "mean_absolute_difference_as_percent_of_the_mean_size": 21.1, "mean_absolute_difference_in_changes_between_members_as_percent_of_their_mean_size": null}}}, {"quantity": "the saddle's energy from the gas, in eV", "methods_and_checks": [{"for": ["HCl"], "about": "Plane-wave PAW DFT on slabs in VASP 6.6.1, with no zero-point terms. A learned potential proposed the structures, r²SCAN+rVV10 converged them, and any other method is a single point on those. Where 17 saddles from the same search were set against experiments, mostly for small molecules on silicon and metals, r²SCAN+rVV10's energy from the gas was off by 0.38 eV on average (70% of their mean size), and too low in 16. Against seven measured activation energies of eliminations from silanes, halodisilanes and germanes in the gas, r²SCAN+rVV10 with zero-point terms was off by 0.18 eV on average (8%), and missed our mark on the changes between like reactions (0.28 eV off, or about 100% of their mean size). On those molecules ωB97M-V (7%) and CCSD(T) (5%) met our marks. The highest step of one atom's removal didn't predict the measured activation energies of eight whole etches of Si and SiO₂, and missed our mark. Three of those, all by halogens or their atoms, had a stage for which no path to a stable product was found, and the other five were off by 0.8 eV on average (about 80%). These checks, and any counts of repeated searches, are from calculations in our DFT code, another code. The quickest 26 of 28 steps that were searched afresh in both codes had the same sort of outcome, though in one a search found only a part of the path. Their r²SCAN+rVV10 barriers and other energies differed by a mean 0.018 eV (under 2%), and by at most 0.05 eV but for two reaction energies (0.13 and 0.28 eV), whose searches probably found different products. The other 2 weren't compared. RPBE has no dispersion term, so can put a state that dispersion binds, as it does a large adsorbed molecule, far too high. The methods' agreement is therefore also counted without it."}, {"for": ["HF", "H₂O"], "about": "Plane-wave PAW DFT on slabs in VASP 6.6.1, with no zero-point terms. A learned potential proposed the structures, r²SCAN+rVV10 converged them, and any other method is a single point on those. Where 17 saddles from the same search were set against experiments, mostly for small molecules on silicon and metals, r²SCAN+rVV10's energy from the gas was off by 0.38 eV on average (70% of their mean size), and too low in 16. Against seven measured activation energies of eliminations from silanes, halodisilanes and germanes in the gas, r²SCAN+rVV10 with zero-point terms was off by 0.18 eV on average (8%), and missed our mark on the changes between like reactions (0.28 eV off, or about 100% of their mean size). On those molecules ωB97M-V (7%) and CCSD(T) (5%) met our marks. The highest step of one atom's removal didn't predict the measured activation energies of eight whole etches of Si and SiO₂, and missed our mark. Three of those, all by halogens or their atoms, had a stage for which no path to a stable product was found, and the other five were off by 0.8 eV on average (about 80%). These checks, and any counts of repeated searches, are from calculations in our DFT code, another code. The quickest 26 of 28 steps that were searched afresh in both codes had the same sort of outcome, though in one a search found only a part of the path. Their r²SCAN+rVV10 barriers and other energies differed by a mean 0.018 eV (under 2%), and by at most 0.05 eV but for two reaction energies (0.13 and 0.28 eV), whose searches probably found different products. The other 2 weren't compared. RPBE has no dispersion term, so can put a state that dispersion binds, as it does a large adsorbed molecule, far too high. The methods' agreement is therefore also counted without it. A value “on a cluster” is a hybrid's on the slab, corrected to the named method on a cluster that is cut from it, and so isn't independent of that hybrid's."}], "members": [{"member": "HCl", "note": "No path was found. The bond may stay as a dative one, so this is an addition across it."}, {"member": "HF", "note": "Its own record lists a doubt. The bond may stay as a dative one, so this is an addition across it.", "r²SCAN+rVV10": -0.11, "CCSD(T) on a cluster": 0.06, "HSE06-D3(BJ)": 0.03, "rev-vdW-DF2": 0.0, "RPBE": 0.4, "ωB97M-V on a cluster": 0.04}, {"member": "H₂O", "note": "Its own record lists a doubt. The bond may stay as a dative one, so this is an addition across it.", "r²SCAN+rVV10": 0.08, "CCSD(T) on a cluster": 0.31, "HSE06-D3(BJ)": 0.25, "rev-vdW-DF2": 0.2, "RPBE": 0.91, "ωB97M-V on a cluster": 0.31}], "agreement": {"margin": 0.03, "all methods but CCSD(T) on a cluster and RPBE and ωB97M-V on a cluster": {"on_each_member's_sign": {"agree": 1, "disagree": 0, "too_close_to_tell": 1}, "on_each_pair's_order": {"agree": 1, "disagree": 0}}, "all methods": {"on_each_member's_sign": {"agree": 1, "disagree": 1}, "on_each_pair's_order": {"agree": 1, "disagree": 0}}, "HSE06-D3(BJ) against r²SCAN+rVV10": {"on_each_member's_sign": {"agree": 1, "disagree": 0, "too_close_to_tell": 1}, "on_each_pair's_order": {"agree": 1, "disagree": 0}, "mean_difference": 0.155, "mean_absolute_difference_as_percent_of_the_mean_size": 163.2, "mean_absolute_difference_in_changes_between_members_as_percent_of_their_mean_size": 15.8}, "rev-vdW-DF2 against r²SCAN+rVV10": {"on_each_member's_sign": {"agree": 1, "disagree": 0, "too_close_to_tell": 1}, "on_each_pair's_order": {"agree": 1, "disagree": 0}, "mean_difference": 0.115, "mean_absolute_difference_as_percent_of_the_mean_size": 121.1, "mean_absolute_difference_in_changes_between_members_as_percent_of_their_mean_size": 5.3}, "CCSD(T) on a cluster against r²SCAN+rVV10": {"on_each_member's_sign": {"agree": 1, "disagree": 1}, "on_each_pair's_order": {"agree": 1, "disagree": 0}, "mean_difference": 0.2, "mean_absolute_difference_as_percent_of_the_mean_size": 210.5, "mean_absolute_difference_in_changes_between_members_as_percent_of_their_mean_size": 31.6}, "RPBE against r²SCAN+rVV10": {"on_each_member's_sign": {"agree": 1, "disagree": 1}, "on_each_pair's_order": {"agree": 1, "disagree": 0}, "mean_difference": 0.67, "mean_absolute_difference_as_percent_of_the_mean_size": 705.3, "mean_absolute_difference_in_changes_between_members_as_percent_of_their_mean_size": 168.4}, "ωB97M-V on a cluster against r²SCAN+rVV10": {"on_each_member's_sign": {"agree": 1, "disagree": 1}, "on_each_pair's_order": {"agree": 1, "disagree": 0}, "mean_difference": 0.19, "mean_absolute_difference_as_percent_of_the_mean_size": 200.0, "mean_absolute_difference_in_changes_between_members_as_percent_of_their_mean_size": 42.1}}}, {"quantity": "the reaction energy, in eV", "methods_and_checks": [{"for": ["HCl"], "about": "Plane-wave PAW DFT on slabs in VASP 6.6.1, with no zero-point terms. A learned potential proposed the structures, r²SCAN+rVV10 converged them, and any other method is a single point on those. Where 17 saddles from the same search were set against experiments, mostly for small molecules on silicon and metals, r²SCAN+rVV10's energy from the gas was off by 0.38 eV on average (70% of their mean size), and too low in 16. Against seven measured activation energies of eliminations from silanes, halodisilanes and germanes in the gas, r²SCAN+rVV10 with zero-point terms was off by 0.18 eV on average (8%), and missed our mark on the changes between like reactions (0.28 eV off, or about 100% of their mean size). On those molecules ωB97M-V (7%) and CCSD(T) (5%) met our marks. The highest step of one atom's removal didn't predict the measured activation energies of eight whole etches of Si and SiO₂, and missed our mark. Three of those, all by halogens or their atoms, had a stage for which no path to a stable product was found, and the other five were off by 0.8 eV on average (about 80%). These checks, and any counts of repeated searches, are from calculations in our DFT code, another code. The quickest 26 of 28 steps that were searched afresh in both codes had the same sort of outcome, though in one a search found only a part of the path. Their r²SCAN+rVV10 barriers and other energies differed by a mean 0.018 eV (under 2%), and by at most 0.05 eV but for two reaction energies (0.13 and 0.28 eV), whose searches probably found different products. The other 2 weren't compared. RPBE has no dispersion term, so can put a state that dispersion binds, as it does a large adsorbed molecule, far too high. The methods' agreement is therefore also counted without it."}, {"for": ["HF", "H₂O"], "about": "Plane-wave PAW DFT on slabs in VASP 6.6.1, with no zero-point terms. A learned potential proposed the structures, r²SCAN+rVV10 converged them, and any other method is a single point on those. Where 17 saddles from the same search were set against experiments, mostly for small molecules on silicon and metals, r²SCAN+rVV10's energy from the gas was off by 0.38 eV on average (70% of their mean size), and too low in 16. Against seven measured activation energies of eliminations from silanes, halodisilanes and germanes in the gas, r²SCAN+rVV10 with zero-point terms was off by 0.18 eV on average (8%), and missed our mark on the changes between like reactions (0.28 eV off, or about 100% of their mean size). On those molecules ωB97M-V (7%) and CCSD(T) (5%) met our marks. The highest step of one atom's removal didn't predict the measured activation energies of eight whole etches of Si and SiO₂, and missed our mark. Three of those, all by halogens or their atoms, had a stage for which no path to a stable product was found, and the other five were off by 0.8 eV on average (about 80%). These checks, and any counts of repeated searches, are from calculations in our DFT code, another code. The quickest 26 of 28 steps that were searched afresh in both codes had the same sort of outcome, though in one a search found only a part of the path. Their r²SCAN+rVV10 barriers and other energies differed by a mean 0.018 eV (under 2%), and by at most 0.05 eV but for two reaction energies (0.13 and 0.28 eV), whose searches probably found different products. The other 2 weren't compared. RPBE has no dispersion term, so can put a state that dispersion binds, as it does a large adsorbed molecule, far too high. The methods' agreement is therefore also counted without it. A value “on a cluster” is a hybrid's on the slab, corrected to the named method on a cluster that is cut from it, and so isn't independent of that hybrid's."}], "members": [{"member": "HCl", "note": "Its own record lists a doubt. The bond may stay as a dative one, so this is an addition across it.", "r²SCAN+rVV10": -0.96, "HSE06-D3(BJ)": -0.9, "rev-vdW-DF2": -0.77, "RPBE": -0.15}, {"member": "HF", "note": "Its own record lists a doubt. The bond may stay as a dative one, so this is an addition across it.", "r²SCAN+rVV10": -1.05, "CCSD(T) on a cluster": -0.84, "HSE06-D3(BJ)": -0.85, "rev-vdW-DF2": -0.88, "RPBE": -0.35, "ωB97M-V on a cluster": -0.92}, {"member": "H₂O", "note": "Its own record lists a doubt. The bond may stay as a dative one, so this is an addition across it.", "r²SCAN+rVV10": -0.5, "CCSD(T) on a cluster": -0.39, "HSE06-D3(BJ)": -0.34, "rev-vdW-DF2": -0.36, "RPBE": 0.27, "ωB97M-V on a cluster": -0.4}], "agreement": {"margin": 0.03, "all methods but RPBE and CCSD(T) on a cluster and ωB97M-V on a cluster": {"on_each_member's_sign": {"agree": 3, "disagree": 0}, "on_each_pair's_order": {"agree": 2, "disagree": 1}}, "all methods": {"on_each_member's_sign": {"agree": 2, "disagree": 1}, "on_each_pair's_order": {"agree": 2, "disagree": 1}}, "HSE06-D3(BJ) against r²SCAN+rVV10": {"on_each_member's_sign": {"agree": 3, "disagree": 0}, "on_each_pair's_order": {"agree": 2, "disagree": 1}, "mean_difference": 0.14, "mean_absolute_difference_as_percent_of_the_mean_size": 16.7, "mean_absolute_difference_in_changes_between_members_as_percent_of_their_mean_size": 25.5}, "rev-vdW-DF2 against r²SCAN+rVV10": {"on_each_member's_sign": {"agree": 3, "disagree": 0}, "on_each_pair's_order": {"agree": 3, "disagree": 0}, "mean_difference": 0.167, "mean_absolute_difference_as_percent_of_the_mean_size": 19.9, "mean_absolute_difference_in_changes_between_members_as_percent_of_their_mean_size": 9.1}, "RPBE against r²SCAN+rVV10": {"on_each_member's_sign": {"agree": 2, "disagree": 1}, "on_each_pair's_order": {"agree": 3, "disagree": 0}, "mean_difference": 0.76, "mean_absolute_difference_as_percent_of_the_mean_size": 90.8, "mean_absolute_difference_in_changes_between_members_as_percent_of_their_mean_size": 20.0}, "CCSD(T) on a cluster against r²SCAN+rVV10": {"on_each_member's_sign": {"agree": 2, "disagree": 0}, "on_each_pair's_order": {"agree": 1, "disagree": 0}, "mean_difference": 0.16, "mean_absolute_difference_as_percent_of_the_mean_size": 20.6, "mean_absolute_difference_in_changes_between_members_as_percent_of_their_mean_size": 18.2}, "ωB97M-V on a cluster against r²SCAN+rVV10": {"on_each_member's_sign": {"agree": 2, "disagree": 0}, "on_each_pair's_order": {"agree": 1, "disagree": 0}, "mean_difference": 0.115, "mean_absolute_difference_as_percent_of_the_mean_size": 14.8, "mean_absolute_difference_in_changes_between_members_as_percent_of_their_mean_size": 5.5}}}, {"quantity": "the adsorption energy, in eV", "methods_and_checks": ["Plane-wave PAW DFT on slabs in VASP 6.6.1, with no zero-point terms. A learned potential proposed the structures, r²SCAN+rVV10 converged them, and any other method is a single point on those. Where 17 saddles from the same search were set against experiments, mostly for small molecules on silicon and metals, r²SCAN+rVV10's energy from the gas was off by 0.38 eV on average (70% of their mean size), and too low in 16. Against seven measured activation energies of eliminations from silanes, halodisilanes and germanes in the gas, r²SCAN+rVV10 with zero-point terms was off by 0.18 eV on average (8%), and missed our mark on the changes between like reactions (0.28 eV off, or about 100% of their mean size). On those molecules ωB97M-V (7%) and CCSD(T) (5%) met our marks. The highest step of one atom's removal didn't predict the measured activation energies of eight whole etches of Si and SiO₂, and missed our mark. Three of those, all by halogens or their atoms, had a stage for which no path to a stable product was found, and the other five were off by 0.8 eV on average (about 80%). These checks, and any counts of repeated searches, are from calculations in our DFT code, another code. The quickest 26 of 28 steps that were searched afresh in both codes had the same sort of outcome, though in one a search found only a part of the path. Their r²SCAN+rVV10 barriers and other energies differed by a mean 0.018 eV (under 2%), and by at most 0.05 eV but for two reaction energies (0.13 and 0.28 eV), whose searches probably found different products. The other 2 weren't compared. RPBE has no dispersion term, so can put a state that dispersion binds, as it does a large adsorbed molecule, far too high. The methods' agreement is therefore also counted without it. A value “on a cluster” is a hybrid's on the slab, corrected to the named method on a cluster that is cut from it, and so isn't independent of that hybrid's."], "members": [{"member": "HF", "note": "Its own record lists a doubt. The bond may stay as a dative one, so this is an addition across it.", "r²SCAN+rVV10": -0.75, "CCSD(T) on a cluster": -0.68, "HSE06-D3(BJ)": -0.68, "rev-vdW-DF2": -0.7, "RPBE": -0.41, "ωB97M-V on a cluster": -0.7}, {"member": "H₂O", "note": "Its own record lists a doubt. The bond may stay as a dative one, so this is an addition across it.", "r²SCAN+rVV10": -0.55, "CCSD(T) on a cluster": -0.52, "HSE06-D3(BJ)": -0.51, "rev-vdW-DF2": -0.52, "RPBE": -0.26, "ωB97M-V on a cluster": -0.5}], "agreement": {"margin": 0.03, "all methods but CCSD(T) on a cluster and RPBE and ωB97M-V on a cluster": {"on_each_member's_sign": {"agree": 2, "disagree": 0}, "on_each_pair's_order": {"agree": 1, "disagree": 0}}, "all methods": {"on_each_member's_sign": {"agree": 2, "disagree": 0}, "on_each_pair's_order": {"agree": 1, "disagree": 0}}, "HSE06-D3(BJ) against r²SCAN+rVV10": {"on_each_member's_sign": {"agree": 2, "disagree": 0}, "on_each_pair's_order": {"agree": 1, "disagree": 0}, "mean_difference": 0.055, "mean_absolute_difference_as_percent_of_the_mean_size": 8.5, "mean_absolute_difference_in_changes_between_members_as_percent_of_their_mean_size": 15.0}, "rev-vdW-DF2 against r²SCAN+rVV10": {"on_each_member's_sign": {"agree": 2, "disagree": 0}, "on_each_pair's_order": {"agree": 1, "disagree": 0}, "mean_difference": 0.04, "mean_absolute_difference_as_percent_of_the_mean_size": 6.2, "mean_absolute_difference_in_changes_between_members_as_percent_of_their_mean_size": 10.0}, "CCSD(T) on a cluster against r²SCAN+rVV10": {"on_each_member's_sign": {"agree": 2, "disagree": 0}, "on_each_pair's_order": {"agree": 1, "disagree": 0}, "mean_difference": 0.05, "mean_absolute_difference_as_percent_of_the_mean_size": 7.7, "mean_absolute_difference_in_changes_between_members_as_percent_of_their_mean_size": 20.0}, "RPBE against r²SCAN+rVV10": {"on_each_member's_sign": {"agree": 2, "disagree": 0}, "on_each_pair's_order": {"agree": 1, "disagree": 0}, "mean_difference": 0.315, "mean_absolute_difference_as_percent_of_the_mean_size": 48.5, "mean_absolute_difference_in_changes_between_members_as_percent_of_their_mean_size": 25.0}, "ωB97M-V on a cluster against r²SCAN+rVV10": {"on_each_member's_sign": {"agree": 2, "disagree": 0}, "on_each_pair's_order": {"agree": 1, "disagree": 0}, "mean_difference": 0.05, "mean_absolute_difference_as_percent_of_the_mean_size": 7.7, "mean_absolute_difference_in_changes_between_members_as_percent_of_their_mean_size": 0.0}}}]}